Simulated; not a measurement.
{"formula": "BiSCl", "space_group": "Pnma", "property": "the band gap in LAK, TASK, mTASK or HLE17, semilocal stand-ins for a hybrid", "method": {"name": "a meta-GGA made for gaps, starting from the crystal as relaxed in r²SCAN+rVV10", "program": "VASP 6.6.1", "settings": {"functional": "mTASK"}, "run_in": "mTASK", "in_general": "Each meta-GGA is self-consistent on the ground state's structure and magnetic order, without spin–orbit coupling. In our tests against measured gaps, mean errors for s–p semiconductors and wide-gap insulators were: TASK +0.1 and −0.5 eV, mTASK +0.4 and +0.5, LAK −0.2 and −2.4, HLE17 −0.3 and −1.7, and r²SCAN −0.6 and −2.5. All were low for oxides with empty d shells, and TASK averaged −0.7 in oxides and fluorides. VASP gives the levels, and our own scripts find the band edges. Any check in GPAW calls Libxc through a wrapper of our own for LAK and HLE17, and makes some of its PAW files afresh.", "caveats": ["With Tl, Pb or Bi, mTASK's gaps lay 1.0 eV over the measured ones on average in our six tests, partly for want of spin–orbit coupling."]}, "notes": ["With Tl, Pb or Bi, mTASK's gaps lay 1.0 eV over the measured ones on average in our six tests, partly for want of spin–orbit coupling."], "values": {"band_gap_in_mTASK_in_eV": 3.05, "excess_of_the_least_direct_gap_over_the_band_gap_in_mTASK_in_eV": 0.06}, "structure": {"cell": {"a": 7.815, "b": 3.99, "c": 9.898}, "sites": [["Bi", "4c", 0.1394, 0.25, 0.1342], ["S", "4c", 0.3225, 0.25, 0.451], ["Cl", "4c", 0.0175, 0.25, 0.6909]], "relaxed_in": "r²SCAN+rVV10", "starting_structure": "a measured one from the Crystallography Open Database"}, "notes_on_the_results": {"notes": ["Band gap in mTASK, by VASP, on the structure that r²SCAN+rVV10 gave: 3.05 eV, indirect, from a point near k = (0, 0.14, 0) to Γ. At their nearest, the two edges' k-points lie 0.22 Å⁻¹ apart. The least direct gap is 3.11 eV, at Γ. Here k is in the reciprocal axes of the conventional cell.", "Band gap in r²SCAN+rVV10 itself, by our DFT code in the ground state: 2.13 eV, indirect, from a point near k = (0, 0.19, 0) to Γ."]}, "run_times": {"this_calculation": ["VASP, mTASK ground state and band-edge search (12 atoms, 36 k-points): 5.8 min on 16 vCPUs (AMD EPYC)."]}}